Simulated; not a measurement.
{"formula": "Tl3Pb2PaS6", "space_group": "C2/m", "property": "refractive index and optical absorption", "method": {"name": "r²SCAN+rVV10 by independent particles, moved to HSE06's gap, without excitons, local fields, phonons or spin–orbit coupling", "program": "dft", "known_error": "In our tests on 54 crystals with direct gaps over 1.2 eV, it missed the refractive index measured below the gap by 3% on average, while Abbe numbers were about a quarter too high, and absorption near the edge was often only half the measured."}, "notes": ["The onsets share the error of HSE06's gap. In our three tests on gaps that end in an empty f level, HSE06 without spin–orbit coupling lay 0 to 1.1 eV above the measured optical gap.", "Coordinates of k are in the reciprocal axes of the conventional cell.", "The remaining notes are on the crystal's structure and ground state.", "Few compounds of Pa have been made, so a missing competing phase is likelier than usual.", "With spin–orbit coupling a gap in r²SCAN+rVV10 is usually too narrow, so it needn't be nearer the real one than the gap without."], "caution": "Some of these results are doubtful; see the notes after them.", "values": {"refractive_index_at_long_wavelengths": 2.82, "electronic_permittivity": 7.96, "refractive_index_at_589_nm": 3.08, "refractive_index_at_589_nm_by_polarisation": {"at 8° from c": 3.04, "along b": 3.1, "nearly perpendicular to the bc plane": 3.1}, "birefringence_at_long_wavelengths": 0.044, "birefringence_at_589_nm": 0.066, "abbe_number": null, "onset_of_direct_absorption_at_1_per_μm_eV": 2.78, "onset_above_band_gap_eV": 0.34, "onset_of_direct_absorption_at_10_per_μm_eV": 3.29, "direct_absorption_at_589_nm_per_μm": 0, "efficiency_of_an_ideal_solar_cell_0.5_μm_thick_by_direct_absorption_percent": 6.4}, "structure": {"cell": {"a": 7.283, "b": 12.466, "c": 7.633, "beta": 107.9}, "sites": [["Tl", "2a", 0, 0, 0], ["Tl", "4g", 0, 0.328, 0], ["Pb", "4h", 0, 0.1661, 0.5], ["Pa", "2d", 0, 0.5, 0.5], ["S", "4i", 0.2727, 0, 0.7174], ["S", "8j", 0.2187, 0.3488, 0.7056]], "relaxed_in": "r²SCAN+rVV10", "starting_structure": "a calculated one from the Alexandria database"}, "ground_state": {"method": "r²SCAN+rVV10", "program": "dft", "energy_above_hull_meV_per_atom": 0, "magnetic_order": "none"}, "notes_on_the_results": {"notes": ["Every transition is moved up by 0.72 eV, which makes the least direct gap 2.64 eV, as in HSE06. The band gap in HSE06 is 2.45 eV, and without phonons nothing is absorbed between the two.", "The transition across r²SCAN+rVV10's least direct gap, at the zone-boundary point k = (0, 0, 0.5), is forbidden or nearly so: its Kane energy 2|p|²/m is under 0.01 eV. The first transition at that point whose mean Kane energy is 1 eV or more lies 1.56 eV higher.", "The polarisations' onsets lie close together: their spread, from where one reaches 1 per μm to where all do, is 0.05 eV.", "Up to 10 eV, the mean ε₂, smoothed by 0.1 eV, has a peak of 18 at 4.9 eV.", "The mean index rises by 0.2491 from 656 to 486 nm, for an Abbe number of 8.4, which doesn't count, since the crystal absorbs at or near those wavelengths.", "Sunlight (AM1.5G) offers 6.9 mA/cm² above the band gap of 2.45 eV, of which a film 500 nm thick on a mirror, with no reflection at its front, absorbs 3.3 by direct transitions. With only the radiative loss of a perfect absorber with that gap, a film's efficiency would be 6.4%.", "If p, d or f levels of Tl, Pb and Pa form a band edge, spin–orbit coupling mixes them, which can brighten a weak or forbidden transition, though not one that parity forbids. r²SCAN+rVV10 misplaces the f levels of Pa, so the transitions from or to them are unreliable.", "Spin–orbit coupling, which is left out, narrows the least direct gap by 0.26 eV, and may move the onsets by as much.", "The remaining notes are on the crystal's structure and ground state.", "Spin–orbit coupling narrows the gap in r²SCAN+rVV10 little, if at all. In our tests on such compounds of Pb, Bi or Po, that gap was typically 20 to 30% narrower than HSE06's, which may itself be too wide."]}, "run_times": {"this_property": ["HSE06 single point with band energies (12 atoms, 30 k-points, bands at 6 k-points): 4.9 min on 16 vCPUs (Intel Xeon).", "r²SCAN+rVV10 single point with independent-particle optics (12 atoms, 60 k-points, 30-point k-mesh for the optics, 130 bands, k·p interpolation between the k-points): 93 s on 4 vCPUs (Intel Xeon).", "r²SCAN+rVV10 single point with independent-particle optics (12 atoms, 60 k-points, 1 k-point for the optics, 35 empty bands): 44 s on 4 vCPUs (Intel Xeon).", "Together these used 88 vCPU-minutes."]}}